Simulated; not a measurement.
{"formula": "TaNbCo4", "space_group": "F-43m", "property": "magnetic ground state among collinear orders", "method": {"name": "r²SCAN", "program": "dft", "known_error": "On metals of V to Ni other than oxides and halides in our tests, it told rightly whether a magnet has a net moment or is an antiferromagnet in 82 of 96, made strong magnets' net moments 14% too large on average, and gave moments to 13 of 22 that have no magnetic order. Its competing phases and elements may have used any of our builds. Put on one zero, their energies agreed within 0.13 meV per atom in nine of ten, but about one magnetic run in fifty ended in another state."}, "notes": ["The moments are spins alone, and a site's is that within a sphere whose radius is about 0.4 of its atom's shortest bond.", "The values with spin–orbit coupling rest on a further run, with no atom moved and the spins started along c. All the others leave it out.", "The polarisation is averaged over about 0.1 eV.", "Moments that are too large can reverse the polarisation's sign, as they do in iron.", "r²SCAN puts the magnetic metals Cr, Fe and Co too low in energy beside many of their compounds, so one that has been made can seem unstable, most of all where that element is among its competing phases.", "In our tests r²SCAN made most magnetic metals' net moments too large, a few by over half. A weak moment can be several times too large, and even a large one may not be real."], "caution": "Some of these results are doubtful; see the notes after them.", "values": {"magnetic_order": "ferromagnetic", "kind_of_order_is_decided_in_this_method": true, "net_moment_μB_per_formula_unit": 6.47, "magnetisation_T": 0.97, "site_moments_μB": {"Ta": 0.16, "Nb": 0.36, "Co": 1.56}, "spin_polarisation_at_fermi_level_percent": 11, "with_spin_orbit": {"sizes_of_spin_moments_μB": {"Ta": 0.16, "Nb": 0.36, "Co": 1.56}, "net_spin_moment_μB_per_formula_unit": 6.46}, "without_it_on_the_same_k_points": {"sizes_of_spin_moments_μB": {"Ta": 0.16, "Nb": 0.37, "Co": 1.56}, "net_spin_moment_μB_per_formula_unit": 6.48}, "list_of_orders": [{"order": "parallel spins", "energy_meV_per_magnetic_atom": 0}, {"order": "spins opposed in 1/4 of the Co–Co pairs at 2.39 Å and half at 4.14 Å", "energy_meV_per_magnetic_atom": 75}, {"order": "spins opposed in 2/3 of the Co–Co pairs at 2.39 Å and 2/3 at 4.14 Å (1.2 μB on Co)", "energy_meV_per_magnetic_atom": 94}, {"order": "spins opposed in 2/3 of the Co–Co pairs at 2.39 Å and 1/3 at 4.14 Å", "energy_meV_per_magnetic_atom": 96}]}, "structure": {"cell": {"a": 6.766}, "sites": [["Ta", "4a", 0, 0, 0], ["Nb", "4c", 0.25, 0.25, 0.25], ["Co", "16e", 0.625, 0.625, 0.625]], "relaxed_in": "r²SCAN", "starting_structure": "a calculated one from the Alexandria database"}, "ground_state": {"method": "r²SCAN", "program": "dft", "energy_above_hull_meV_per_atom": 24}, "notes_on_the_results": {"notes": ["By their coarse meshes of k-points, the list's energies can be several meV off.", "This is the lowest state found from nine collinear starts. The list's distances and energies, per Co, are from rougher runs with fewer k-points, on the structure relaxed from parallel spins. With the two compared states relaxed and with the full k-points, the best other state (spins opposed in 2/3 of the pairs at 2.39 Å and 2/3 at 4.14 Å) lies 54 meV per Co higher. The list leaves out further states, from +83 up.", "The best other state, which lay at +94 meV per Co in the rougher runs, has relaxed into a structure that differs from the ground state's by a strain of up to 4.9%. A start with parallel spins that is relaxed from there reaches no clearly lower form."]}}